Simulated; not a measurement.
{"formula": "Ba2SnSb2", "space_group": "Cmc2_1", "property": "infrared spectrum", "method": {"name": "r²SCAN+rVV10, from the harmonic vibrations at Γ and the Born charges, with the response to a field in r²SCAN", "program": "dft", "known_error": "In our tests of r²SCAN on 200 measured infrared and Raman lines of 41 crystals, half of the frequencies were within 1.6% and nine in ten within 7%, soft ones worst, but no intensity was compared with a measurement."}, "notes": ["By symmetry, the optical modes are 5A2, seen in Raman spectra alone; and 9A1 + 4B1 + 9B2, seen in both Raman and infrared spectra.", "Only a few kinds of bond are examined in naming a mode's motion, so it may also stretch others.", "The lines are at their harmonic, transverse frequencies. Stability away from Γ wasn't calculated. Intensities are areas, averaged over directions and for a mole of the formula as it's written. A relative one has the largest as 100, and is null where symmetry forbids the line. Brackets give the direction of the field that is absorbed. Only the main shares of the kinetic energy are given.", "The values leave out spin–orbit coupling."], "caution": "Some of these results are doubtful; see the notes after them.", "values": {"infrared_active_lines": 22, "strongest_line_cm-1": null}, "structure": {"cell": {"a": 4.597, "b": 22.332, "c": 7.39}, "sites": [["Ba", "4a", 0, 0.033, 0], ["Ba", "4a", 0, 0.1961, 0.3163], ["Sn", "4a", 0, 0.3924, 0.2031], ["Sb", "4a", 0, 0.1843, 0.7979], ["Sb", "4a", 0, 0.4197, 0.8265]], "relaxed_in": "r²SCAN+rVV10", "starting_structure": "a calculated one from the Alexandria database"}, "ground_state": {"method": "r²SCAN+rVV10", "program": "dft", "energy_above_hull_meV_per_atom": 3, "magnetic_order": "none"}, "notes_on_the_results": {"notes": ["In r²SCAN+rVV10 the gap is only 0.24 eV, under the 0.3 eV that we ask of an infrared spectrum. So the spectrum's numbers are only as calculated, and none but the number of lines counts as a value.", "The Born charges, as means over directions and each element's atoms, are 2.65 for Ba, 0.68 for Sn and −2.99 for Sb. A line's dipole needn't follow from the mean Born charges, since their principal values run from 1.77 to 3.41 for Ba, from −0.50 to 1.57 for Sn and from −3.91 to −2.17 for Sb.", "The remaining notes are on the crystal's structure and ground state.", "In r²SCAN+rVV10, a gap as narrow as this crystal's is often half the real one, or less."]}, "run_times": {"this_property": ["r²SCAN+rVV10 finite-difference Γ-point phonons with their ground state (10 atoms, 135 k-points): 3.1 min on 16 vCPUs (AMD EPYC).", "r²SCAN DFPT permittivity and Born charges with their ground state (10 atoms, 135 k-points, 600-point k-mesh for the density and further k-points of its own for the field's response): 6.0 min on 16 vCPUs (Intel Xeon).", "Together these used 2.4 vCPU-hours."]}}